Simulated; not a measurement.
{"formula": "RbLu(SO4)2", "space_group": "P2/c", "property": "Seebeck coefficient against doping and temperature", "of": {"carriers": "electrons"}, "method": {"name": "Boltzmann equation at a constant relaxation time, on r²SCAN's bands with spin–orbit coupling", "program": "The DFT code and BoltzTraP2 26.3.1", "known_error": "In our only tests with gaps over 1 eV in r²SCAN, on three oxides and TiCoSb, whose gaps reach 2.2 eV, it fell short of all 14 measured coefficients, typically by a third. Our checks add no k-points between the lines that a note describes, so a value can occasionally be off by several times what they show, above all where many bands cross near an edge, as in a supercell."}, "notes": ["Each mass is that of one parabolic band with as many electrons and the same conductivity or Seebeck coefficient.", "The values without an axis are for grains of all orientations side by side. In so low a symmetry the axes are the conductivity's principal ones, which are found anew at each doping and temperature.", "While one sign of carrier conducts, the coefficient depends on how the relaxation time changes with energy, and not on its length. The second set of values has scattering in proportion to the density of states, which in doped crystals missed measurements by more, nearly always falling short, and sometimes had the wrong sign.", "Doping only moves the Fermi level in the static crystal's bands, which is crude at 10²¹ per cm³. Phonon drag and polarons are left out, and whether the crystal can be so doped or so heated isn't calculated.", "The remaining notes are on the crystal's structure and ground state.", "The gap in r²SCAN is typically 20 to 30% too narrow, by our tests."], "caution": "Some of these results are doubtful; see the notes after them.", "structure": {"cell": {"a": 8.791, "b": 5.081, "c": 7.591, "beta": 95.73}, "sites": [["Rb", "2e", 0, 0.1866, 0.25], ["Lu", "2f", 0.5, 0.1025, 0.25], ["S", "4g", 0.286, 0.3228, 0.8424], ["O", "4g", 0.1441, 0.3166, 0.9234], ["O", "4g", 0.2812, 0.1515, 0.6832], ["O", "4g", 0.3257, 0.4044, 0.2971], ["O", "4g", 0.4191, 0.2077, 0.9597]], "relaxed_in": "r²SCAN", "starting_structure": "a calculated one from the Materials Project"}, "values": {"net_doping_per_cm3": [1e+18, 1e+19, 1e+20, 1e+21], "seebeck_coefficient_microvolt_per_K": {"300 K": [-405, -214, -64, -31], "600 K": [-512, -317, -148, -73], "900 K": [-625, -428, -245, -125]}, "seebeck_coefficient_with_scattering_by_density_of_states_microvolt_per_K": {"300 K": [-360, -172, -34, 116], "600 K": [-459, -264, -92, 48], "900 K": [-554, -356, -168, -8]}, "seebeck_coefficient_by_axis_microvolt_per_K": {"best conducting": {"300 K": [-405, -214, -69, -77], "600 K": [-516, -322, -157, -103], "900 K": [-637, -440, -258, -140]}, "second": {"300 K": [-404, -213, -61, -10], "600 K": [-510, -315, -147, -62], "900 K": [-624, -427, -243, -123]}, "third": {"300 K": [-406, -215, -63, null], "600 K": [-509, -314, -139, -41], "900 K": [-612, -415, -230, -105]}}, "conductivity_over_relaxation_time_1e18_per_ohm_m_s": {"300 K": [0.054, 0.54, 4.9, 9.3], "600 K": [0.039, 0.38, 2.9, 8.7], "900 K": [0.017, 0.17, 1.5, 7.1]}, "conductivity_over_relaxation_time_by_axis_1e18_per_ohm_m_s": {"best conducting": {"300 K": [0.055, 0.55, 4.9, 11], "600 K": [0.039, 0.38, 3.0, 10], "900 K": [0.018, 0.18, 1.6, 8.4]}, "second": {"300 K": [0.055, 0.54, 4.9, 9.3], "600 K": [0.038, 0.37, 2.9, 8.5], "900 K": [0.017, 0.17, 1.5, 7.0]}, "third": {"300 K": [0.053, 0.53, 4.8, 7.2], "600 K": [0.038, 0.37, 2.8, 7.1], "900 K": [0.016, 0.16, 1.4, 5.9]}}, "fermi_level_above_the_conduction_band_bottom_eV": {"300 K": [-0.06, 0.01, 0.14, 0.29], "600 K": [-0.18, -0.06, 0.08, 0.24], "900 K": [-0.38, -0.2, -0.02, 0.18]}, "conductivity_mass_in_electron_masses": {"300 K": [0.52, 0.52, 0.58, 3.0], "600 K": [0.73, 0.75, 0.98, 3.3], "900 K": [1.6, 1.7, 1.9, 4.0]}, "seebeck_mass_in_electron_masses": {"300 K": [0.5, 0.5, 0.47, 1.0], "600 K": [0.58, 0.58, 0.64, 1.2], "900 K": [0.92, 0.93, 1.0, 1.6]}, "highest_power_factor_over_relaxation_time_1e10_W_per_m_K2_s": {"300 K": 2.9, "600 K": 6.3, "900 K": 11}, "doping_at_that_power_factor_per_cm3": {"300 K": 3e+19, "600 K": 8e+19, "900 K": 1e+21}, "seebeck_coefficient_at_that_power_factor_microvolt_per_K": {"300 K": -138, "600 K": -162, "900 K": -125}, "gap_of_these_bands_eV": 6.79}, "ground_state": {"method": "r²SCAN", "program": "dft", "energy_above_hull_meV_per_atom": 0, "magnetic_order": "none"}, "notes_on_the_results": {"notes": ["The bands have a gap of 6.79 eV, against a gap of 6.80 eV without spin–orbit coupling.", "Within 0.3 eV of their bottom, the conduction bands have minima at Γ (one valley).", "The sums count the calculated bands' states within 1.2 eV of the band edges, with BoltzTraP2's limit on the Fermi function's argument (fd._FD_XMAX) set to 60. For the second set, our script finds the mean squared velocity at each energy in bins of 0.005 meV, on up to eight randomly shifted k-meshes.", "BoltzTraP2 interpolated the bands from 344 k-points that symmetry leaves distinct, and misses further points near the edges by about 1 meV. The crystal's lattice planes lie up to 8.7 Å apart, so each k-point near a band edge was put on a line of 12 across the zone, at right angles to those planes. As a check, the sums were repeated with lines of half as many, and with a Fourier series that is smoother from one line to the next, each time with other random shifts. That changes the given tables of Seebeck coefficients and conductivities by 4% or less, with a coefficient's size taken as at least 86 μV/K and at most 500. Any that it changes by over 5%, or doesn't give, is null, as is an axis's coefficient wherever its conductivity is. So is any mass or power factor that rests on one, or itself changes by over 10%, or whose best doping isn't settled.", "The highest power factor is sought among the dopings of 10¹⁷ to 10²¹ per cm³ that give the coefficient the carriers' own sign, and leave the Fermi level within 0.5 eV of the gap. At 900 K it is still rising at one of those limits."]}, "run_times": {"this_property": ["r²SCAN+SOC single point with band energies, 3 runs (24 atoms, 32 k-points): from 29 s (bands at 39 k-points) to 58 s (bands at 45 k-points) on 16 vCPUs, summing to 2.4 min.", "r²SCAN+SOC single point with band energies, 2 runs (24 atoms, 32 k-points): 2.8 min (bands at 131 k-points) and 10 min (bands at 132 k-points) on 16 vCPUs (Intel Xeon).", "BoltzTraP2, band interpolation and Boltzmann transport, 3 runs (24 atoms, 23 bands): from 35 s (344 irreducible k-points) to 38 s (236 irreducible k-points) on 4 vCPUs (AMD EPYC), summing to 1.8 min.", "BoltzTraP2, band interpolation and search for valleys (24 atoms, 23 bands, 87 irreducible k-points): 3 s on 4 vCPUs (AMD EPYC).", "Together these used 4.2 vCPU-hours."]}}